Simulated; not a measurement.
{"formula": "Ag2Ta4O11", "space_group": "R-3c", "property": "orbital make-up of the electronic states", "method": {"name": "r²SCAN, with Löwdin's projections of the states", "program": "our DFT code", "known_error": "In our tests on 61 crystals, our DFT code and VASP agreed within 0.05 eV on a centre and 1 point on a share nine times in ten, but another choice of orbitals often changes a share by 10 to 60% of itself, and typically moves a centre by 0.1 eV, or by 0.3 for an early metal's d and 0.7 for a metal's p."}, "notes": ["Our DFT code projects the states on free atoms' orbitals, made orthogonal by Löwdin's method, and our own script averages over energy, so counts and shares are approximate.", "A shell's centre is the mean energy of the middle 80% of its filled states, over all its element's atoms, and its marks are the means around their 10% and 90% points. Its count includes its share of the bonds, so a formally empty shell has one too.", "What a shell has below the lowest energy that is counted, as in the 2s bands of N, O and F, is left out, so its count can be short.", "Energies are from the valence-band top, and states are counted down to −12 eV. A shell may have gaps between its marks, so its centre is a mean and needn't be a level. Weight in a distant band can pull a mark far out, and the centre too.", "The shares of the highest filled and the lowest empty state are means over any states that are degenerate with them. Those within 0.3 eV can differ, since a flatter band nearby can outweigh that state.", "These states are calculated without spin–orbit coupling, which would split Ta 5d.", "The remaining notes are on the crystal's structure and ground state.", "r²SCAN puts Cu's and Ag's filled d levels too high, so such a compound's gap is typically 0.8 to 1.5 eV too narrow, and can close."], "caution": "Some of these results are doubtful; see the notes after them.", "structure": {"cell": {"a": 6.213, "c": 36.957}, "sites": [["Ag", "12c", 0, 0, 0.1707], ["Ta", "6b", 0, 0, 0], ["Ta", "18e", 0.3635, 0, 0.25], ["O", "12c", 0, 0, 0.0932], ["O", "18e", 0.752, 0, 0.25], ["O", "36f", 0.0347, 0.2768, 0.531]], "relaxed_in": "r²SCAN", "starting_structure": "a calculated one from the Materials Project"}, "values": {"filled_shells": {"Ag 4d": {"electrons_per_atom": 9.9, "centre_eV": -1.1, "lower_mark_eV": -2.7, "upper_mark_eV": -0.2}, "Ta 5d": {"electrons_per_atom": 2.3, "centre_eV": -4.48, "lower_mark_eV": -6.1, "upper_mark_eV": -2.0}, "O 2p": {"electrons_per_atom": 4.9, "centre_eV": -3.1, "lower_mark_eV": -5.7, "upper_mark_eV": -0.9}}, "shares_within_0.3_eV_of_the_valence_band_top_percent": {"Ag 4d": 56, "O 2p": 40, "Ta 5d": 2, "the rest": 2}, "shares_within_0.3_eV_of_the_conduction_band_bottom_percent": {"Ta 5d": 54, "O 2p": 6, "the rest": 40}, "shares_of_the_highest_filled_state_percent": {"Ag 4d": 52, "O 2p": 46, "Ta 5d": 1, "the rest": 2}, "shares_of_the_lowest_empty_state_percent": {"Ta 5d": 18, "O 2p": 1, "the rest": 81}}, "ground_state": {"method": "r²SCAN", "program": "our DFT code", "energy_above_hull_meV_per_atom": 0, "magnetic_order": "none"}, "notes_on_the_results": {"notes": ["The rest of the states lies in shells that aren't named, such as most elements' outer s, or in no orbital, as between the atoms. At the conduction-band bottom it is so large that the named shells are a poor description. Most metals' empty p shells aren't projected on, so their neighbours' counts and shares take in part of that weight."]}, "run_times": {"this_property": ["Our DFT code, r²SCAN single point with density of states (34 atoms, 5×5×5 k-mesh, 11×11×11 k-mesh for the density of states): 68 s on 16 vCPUs (AMD EPYC)."]}}